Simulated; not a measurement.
{"formula": "LuAlO3", "space_group": "Pnma", "property": "effective masses", "method": {"name": "r²SCAN without spin–orbit coupling or phonons, as the bare bands' conductivity masses, averaged over each edge's carriers at 300 K", "program": "Our DFT code and BoltzTraP2 26.3.1"}, "notes": ["A carrier's mass is the harmonic mean over directions.", "The distance to the next band is the least at one k-point, among the states within 0.1 eV of the edge.", "r²SCAN puts lutetium's filled 4f level too high, so it may form the valence top here or mix into it, where a real crystal's doesn't.", "The remaining notes are on the crystal's structure and ground state.", "The gap in r²SCAN is typically 20 to 30% too narrow, by our tests."], "caution": "Some of these results are doubtful; see the notes after them.", "values": {"electron_mass_mₑ": 0.78, "electron_masses_by_direction_mₑ": {"along a": 0.75, "along c": 0.76, "along b": 0.82}, "electron_density_of_states_mass_mₑ": 0.73, "effective_density_of_conduction_states_at_300_K_per_cm3": 1.6e+19, "conduction_bottom_at": "Γ", "distance_to_the_next_conduction_band_eV": 0.18, "hole_mass_mₑ": 3.4, "hole_masses_by_direction_mₑ": {"along b": 2.6, "along a": 3.6, "along c": 4.8}, "hole_density_of_states_mass_mₑ": 4.1, "effective_density_of_valence_states_at_300_K_per_cm3": 2.1e+20, "valence_top_at": "Γ", "distance_to_the_next_valence_band_eV": 0.0}, "structure": {"cell": {"a": 5.33, "b": 7.307, "c": 5.094}, "sites": [["Lu", "4c", 0.0632, 0.25, 0.484], ["Al", "4a", 0, 0, 0], ["O", "4c", 0.471, 0.25, 0.5971], ["O", "8d", 0.2008, 0.5503, 0.6992]], "relaxed_in": "r²SCAN", "starting_structure": "a calculated one from the Materials Project"}, "ground_state": {"method": "r²SCAN", "program": "our DFT code", "energy_above_hull_meV_per_atom": 8, "magnetic_order": "none"}, "notes_on_the_results": {"notes": ["The remaining notes are on the crystal's structure and ground state.", "Only estimates put some other structures of this formula higher, so one may still be lower. They rest partly on a stored DFT result in VASP's r²SCAN+rVV10, shifted by a fit to the scale of our DFT code's r²SCAN, and partly on structures that a learned potential relaxed, and DFT didn't."], "on_the_method": {"known_error": "We have no test on bands as narrow as its holes', whose masses depend strongly on the functional, and whose real carriers often hop as small polarons, while in our tests the electrons' masses of 12 semiconductors were 8% off HSE06's."}}, "run_times": {"this_property": ["Our DFT code, r²SCAN single point with band energies, 6 runs (20 atoms, 54 k-points): from 4 s (bands at 51 k-points) to 33 s (bands at 281 k-points) on 16 vCPUs (AMD EPYC), summing to 86 s.", "BoltzTraP2, band interpolation and Boltzmann transport (20 atoms, 12 bands, 609 irreducible k-points): 23 s on 4 vCPUs (AMD EPYC).", "Together these used 24 vCPU-minutes."]}}